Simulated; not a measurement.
{"material": "amorphous SiO₂/largely crystalline HfO₂ with an oxide layer of 50% Ge and 50% Ra", "family": "dipole layers between amorphous silica and largely crystalline hafnia", "design": {"dopant": "Ra", "codopant": "Ge", "share": 50}, "added_cations_1e14_per_cm2": {"Ge": 3.63, "Ra": 3.63}, "method": "Learned potentials made this structure. NEP89 quenched the two films, and PET-MAD relaxed them, and then, with every mass set to 25 u, melted the middle of the stack at 5000 K, held it at 3200 K for 4.5 ps, cooled it to 1400 K in 9 ps and then to 100 K, and relaxed it. r²SCAN at 500 eV (PAW, Γ point, dipole correction) then relaxed it for up to 12 steps, towards 0.12 eV/Å. Atoms tagged 0 stayed where the potentials put them, and those tagged 2 moved as one body. The undoped stacks' and crystalline oxides' values were calculated beforehand in the DFT code, with the same PAW files. A threshold shift is the vacuum step of a blank, which is the same stack with a layer of HfO₂, less this stack's.", "check_against_measurements": "This method missed its check: for six elements, differences between mean shifts were 0.32 V off, where 0.25 was allowed and predicting no change gives 0.44. That supports a large change's direction, and not its size. The other quantities are unchecked. No measured shift was compared for Ge. No measured shift was compared for Ra.", "limits": "There is no silicon channel, gate metal or fixed charge, and the layer was put at the interface by hand. The potentials have no explicit long-range electrostatics. PET-MAD's energies favour large dipoles more than r²SCAN's do, so it probably exaggerates differences between layers. The slab's free faces can set its gap. The melt's height is fixed by an assumed volume for each oxide, which the added thickness mostly repeats.", "note": "This is one small glass. Its step scatters from glass to glass by 0.6 to 1.2 V, depending on the layer, so only the mean of many is a prediction. A state's shares are as the DFT code divides it among the atoms, and another division would give other shares.", "zero_of_the_shifts": "The blank only adds HfO₂ to HfO₂, which should shift nothing, yet its vacuum step lies 0.26 ± 0.05 V from that of the stack with no layer, for an unknown cause. So the zero of these shifts is unsure by about that much, and those from the blank were mostly more negative than the measured ones.", "threshold_shift_of_all_cells_V": {"mean": -0.895, "standard_error": 0.082, "cells": 118, "mean_from_the_stack_with_no_layer": -0.644}, "r2SCAN": {"vacuum_step_hafnia_less_silica_eV": -0.244, "slab_gap_eV": 3.293, "highest_filled_state_shares": {"Si": 0.0, "O": 0.95, "Hf": 0.04, "Ra": 0.01, "Ge": 0.0}, "lowest_empty_state_shares": {"Si": 0.08, "O": 0.62, "Hf": 0.03, "Ra": 0.01, "Ge": 0.26}, "threshold_shift_V": -1.45, "largest_force_left_eV_per_angstrom": 0.376, "dopants": {"Ge": {"effective_coordination_number": 4.12, "oxygen_bond_angstrom": 1.769, "share_of_its_oxygens_on_Si": 0.6, "share_of_its_oxygens_on_Hf": 0.33}, "Ra": {"effective_coordination_number": 6.21, "oxygen_bond_angstrom": 2.785, "share_of_its_oxygens_on_Si": 0.28, "share_of_its_oxygens_on_Hf": 0.83}}, "Si_O_Si_bridges": 40, "oxygens_on_one_Si": 16, "O_O_bonds": 0}, "structure_from_the_learned_potentials": {"cell_angstrom": [10.5, 10.5, 30.0], "elements": "Si O O O O O Si O O O O O Si Si O Si O O O Si O O O Si O Si Si Si O O Si Si O Si Si Si O O O Si Si O Si O O Si O O O O O Si O Si O O O O Si O Si O Si O O O O O O O O O O O O O O O Hf Hf O O O O O Hf Hf Hf Hf O O O O O O O Hf O Hf Hf O Hf O Hf Hf O O O O O Hf O O O O O O Hf O O O Hf O O Hf Hf O Hf O O Hf O Hf Hf O Hf O O O O O O Hf Hf Ra O O O O O Ra O Ge O Ge Ge Ra O O Ra O O O Ge", "tags": "11011111001111111000010010000111011000100000100000101010101000101110011111122212122121211121221121222221222111211212211212111112221221221112221111111111111111111111", "positions_angstrom": [[9.071, 1.414, 11.687], [8.88, 4.556, 11.628], [5.498, 1.942, 7.963], [4.173, 9.666, 11.291], [7.466, 1.771, 11.634], [5.346, 7.524, 12.073], [2.372, 6.55, 9.573], [3.672, 3.486, 18.99], [8.62, 5.064, 6.863], [3.021, 6.167, 8.169], [6.188, 5.455, 20.724], [7.194, 7.922, 13.948], [4.774, 8.254, 10.754], [6.505, 1.676, 12.947], [7.844, 7.039, 11.67], [7.048, 4.454, 14.354], [10.3, 6.692, 11.235], [2.45, 4.68, 5.96], [6.457, 4.384, 8.192], [3.416, 8.642, 6.424], [3.221, 0.674, 7.603], [8.388, 5.878, 9.371], [1.993, 8.897, 7.22], [6.089, 3.212, 7.141], [6.464, 4.874, 15.804], [8.752, 9.887, 7.485], [2.376, 6.126, 6.654], [6.188, 8.374, 7.975], [5.011, 3.895, 6.137], [3.808, 1.818, 10.104], [3.62, 10.198, 15.554], [3.614, 2.09, 11.691], [9.232, 0.253, 6.186], [8.86, 6.025, 10.901], [9.573, 3.936, 12.96], [0.744, 7.982, 7.747], [3.233, 3.182, 7.956], [9.786, 8.64, 7.658], [1.127, 7.551, 9.264], [7.53, 5.58, 7.979], [8.826, 3.444, 6.764], [0.48, 1.343, 7.803], [0.002, 1.269, 6.244], [3.533, 9.895, 5.394], [1.898, 5.195, 10.346], [3.462, 3.5, 6.356], [7.404, 2.807, 6.293], [4.726, 8.61, 7.357], [8.807, 0.345, 8.804], [3.287, 2.171, 5.45], [6.412, 5.444, 13.253], [3.953, 1.818, 8.505], [9.227, 10.346, 11.946], [2.821, 0.724, 5.997], [3.237, 3.619, 12.12], [9.991, 2.781, 5.837], [4.973, 1.698, 12.478], [9.069, 2.975, 8.306], [6.65, 6.962, 12.781], [6.768, 6.92, 7.557], [9.789, 1.638, 8.864], [0.836, 6.633, 6.816], [5.411, 5.86, 16.768], [7.237, 9.408, 7.311], [2.461, 1.094, 12.273], [10.018, 1.881, 10.449], [0.644, 4.273, 13.022], [3.229, 7.18, 5.743], [1.272, 0.677, 5.483], [8.707, 4.499, 14.254], [6.606, 2.94, 13.987], [5.912, 8.463, 9.603], [10.376, 0.619, 18.912], [8.962, 5.196, 20.993], [1.181, 1.898, 20.924], [10.135, 5.311, 24.557], [2.078, 5.316, 24.596], [7.646, 3.568, 22.788], [2.36, 1.961, 19.418], [0.93, 0.061, 24.177], [7.248, 9.338, 17.015], [10.172, 3.56, 22.6], [2.079, 8.81, 24.596], [2.526, 10.422, 19.42], [4.879, 5.322, 24.538], [8.654, 9.173, 13.408], [3.51, 8.815, 23.062], [10.266, 3.496, 20.382], [2.435, 5.27, 18.808], [3.659, 8.634, 21.037], [4.881, 1.822, 24.54], [9.241, 8.932, 20.939], [10.172, 7.062, 22.6], [4.92, 7.067, 22.58], [0.564, 9.142, 16.922], [5.028, 0.318, 18.494], [8.763, 5.318, 23.084], [8.848, 6.721, 18.935], [8.762, 1.818, 23.084], [0.93, 7.063, 24.179], [7.648, 7.07, 22.789], [6.17, 0.07, 24.172], [4.879, 8.82, 24.536], [4.42, 10.302, 20.307], [0.931, 3.562, 24.179], [2.392, 0.062, 22.778], [4.919, 3.566, 22.583], [3.638, 7.144, 18.795], [0.994, 8.419, 19.911], [3.623, 5.342, 20.77], [6.172, 3.569, 24.171], [6.96, 0.331, 13.774], [6.42, 3.261, 19.275], [7.319, 5.32, 24.601], [4.027, 5.081, 16.959], [2.394, 3.566, 22.781], [10.135, 8.819, 24.556], [4.882, 7.042, 20.41], [9.022, 3.67, 18.828], [2.081, 1.812, 24.596], [2.882, 1.078, 15.856], [6.172, 7.07, 24.168], [5.798, 8.7, 19.602], [1.208, 3.388, 18.633], [1.912, 8.41, 18.073], [7.675, 5.04, 19.33], [7.514, 1.564, 16.476], [3.511, 1.815, 23.064], [7.322, 1.822, 24.606], [7.644, 0.072, 22.79], [4.996, 3.743, 20.509], [7.319, 8.821, 24.602], [3.51, 5.317, 23.064], [0.344, 10.295, 20.576], [2.391, 7.065, 22.777], [8.762, 8.821, 23.082], [1.326, 6.533, 17.69], [8.885, 10.0, 15.137], [6.277, 5.985, 18.144], [4.918, 0.068, 22.583], [10.139, 1.812, 24.552], [10.17, 0.059, 22.597], [10.09, 7.011, 20.447], [5.381, 8.853, 17.534], [0.163, 1.207, 16.319], [3.403, 9.132, 16.796], [5.384, 7.347, 16.191], [1.484, 8.996, 11.912], [0.941, 5.434, 20.211], [3.543, 7.314, 10.343], [9.328, 7.303, 16.464], [2.147, 6.417, 12.824], [7.188, 0.08, 15.681], [10.162, 7.891, 13.696], [0.798, 7.492, 12.44], [2.87, 9.901, 12.448], [4.993, 2.579, 16.739], [9.532, 2.309, 12.989], [3.266, 9.53, 14.105], [7.752, 0.859, 19.169], [3.986, 1.786, 20.854], [9.035, 1.949, 21.033], [5.281, 10.303, 15.769], [1.995, 4.834, 12.05]]}, "structure_after_r2SCAN": {"cell_angstrom": [10.5, 10.5, 30.0], "elements": "Si O O O O O Si O O O O O Si Si O Si O O O Si O O O Si O Si Si Si O O Si Si O Si Si Si O O O Si Si O Si O O Si O O O O O Si O Si O O O O Si O Si O Si O O O O O O O O O O O O O O O Hf Hf O O O O O Hf Hf Hf Hf O O O O O O O Hf O Hf Hf O Hf O Hf Hf O O O O O Hf O O O O O O Hf O O O Hf O O Hf Hf O Hf O O Hf O Hf Hf O Hf O O O O O O Hf Hf Ra O O O O O Ra O Ge O Ge Ge Ra O O Ra O O O Ge", "tags": "11011111001111111000010010000111011000100000100000101010101000101110011111122212122121211121221121222221222111211212211212111112221221221112221111111111111111111111", "positions_angstrom": [[9.215, 1.245, 11.68], [9.04, 4.459, 11.516], [5.498, 1.942, 7.963], [4.482, 9.438, 11.692], [7.617, 1.589, 11.552], [5.404, 6.951, 11.631], [2.38, 6.598, 9.569], [3.932, 3.243, 19.2], [8.62, 5.064, 6.863], [3.021, 6.167, 8.169], [6.408, 5.331, 20.727], [6.947, 7.845, 13.711], [4.827, 8.171, 10.739], [6.657, 1.504, 12.872], [8.039, 6.999, 11.656], [7.166, 4.29, 14.191], [10.477, 6.586, 11.24], [2.45, 4.68, 5.96], [6.457, 4.384, 8.192], [3.416, 8.642, 6.424], [3.221, 0.674, 7.603], [8.439, 5.867, 9.346], [1.993, 8.897, 7.22], [6.089, 3.212, 7.141], [6.44, 4.77, 15.516], [8.752, 9.887, 7.485], [2.376, 6.126, 6.654], [6.188, 8.374, 7.975], [5.011, 3.895, 6.137], [3.783, 1.709, 10.091], [3.925, 10.081, 15.819], [3.719, 1.962, 11.705], [9.232, 0.253, 6.186], [9.022, 5.958, 10.863], [9.694, 3.825, 12.873], [0.744, 7.982, 7.747], [3.233, 3.182, 7.956], [9.786, 8.64, 7.658], [1.075, 7.512, 9.248], [7.53, 5.58, 7.979], [8.826, 3.444, 6.764], [0.48, 1.343, 7.803], [0.002, 1.269, 6.244], [3.533, 9.895, 5.394], [2.109, 5.222, 10.378], [3.462, 3.5, 6.356], [7.404, 2.807, 6.293], [4.726, 8.61, 7.357], [8.807, 0.345, 8.804], [3.287, 2.171, 5.45], [6.604, 5.202, 12.986], [3.953, 1.818, 8.505], [9.377, 10.182, 11.964], [2.821, 0.724, 5.997], [3.334, 3.496, 12.102], [9.991, 2.781, 5.837], [5.144, 1.592, 12.34], [9.069, 2.975, 8.306], [6.689, 6.746, 12.575], [6.768, 6.92, 7.557], [9.789, 1.638, 8.864], [0.836, 6.633, 6.816], [5.833, 5.622, 16.85], [7.237, 9.408, 7.311], [2.653, 0.932, 12.376], [10.124, 1.781, 10.427], [0.76, 4.173, 12.949], [3.229, 7.18, 5.743], [1.272, 0.677, 5.483], [8.821, 4.396, 14.146], [6.774, 2.76, 13.889], [5.929, 8.532, 9.585], [11.115, 0.614, 19.02], [9.296, 4.999, 21.27], [1.568, 1.686, 21.182], [10.488, 5.086, 24.832], [2.431, 5.092, 24.872], [8.0, 3.344, 23.064], [2.541, 1.671, 19.537], [1.283, -0.163, 24.452], [7.623, 9.358, 17.139], [10.526, 3.336, 22.875], [2.433, 8.586, 24.872], [3.098, 10.172, 19.497], [5.233, 5.098, 24.813], [8.604, 8.942, 13.31], [3.864, 8.591, 23.337], [10.661, 3.366, 20.652], [2.697, 5.1, 19.026], [4.025, 8.512, 21.326], [5.235, 1.598, 24.815], [9.481, 8.757, 21.226], [10.525, 6.838, 22.876], [5.274, 6.843, 22.855], [0.938, 8.955, 17.04], [5.618, 0.203, 18.772], [9.116, 5.094, 23.36], [9.137, 6.54, 19.202], [9.116, 1.594, 23.359], [1.284, 6.839, 24.454], [8.002, 6.846, 23.064], [6.524, -0.154, 24.447], [5.233, 8.596, 24.811], [4.814, 10.16, 20.519], [1.285, 3.338, 24.454], [2.745, -0.162, 23.054], [5.273, 3.341, 22.859], [3.775, 6.908, 19.156], [1.164, 8.388, 20.064], [3.91, 5.103, 21.102], [6.526, 3.345, 24.446], [7.098, 0.172, 13.705], [6.748, 3.009, 19.657], [7.673, 5.096, 24.876], [4.404, 5.011, 17.232], [2.748, 3.341, 23.057], [10.489, 8.594, 24.831], [5.054, 6.858, 20.704], [9.357, 3.41, 19.172], [2.435, 1.588, 24.871], [3.198, 0.949, 16.188], [6.526, 6.846, 24.444], [6.052, 8.362, 19.709], [1.473, 3.289, 18.949], [2.215, 8.27, 18.307], [8.0, 4.818, 19.553], [7.918, 1.496, 16.313], [3.865, 1.591, 23.34], [7.676, 1.597, 24.882], [7.998, -0.152, 23.065], [5.226, 3.496, 20.739], [7.673, 8.597, 24.877], [3.864, 5.093, 23.339], [0.418, 10.285, 20.842], [2.745, 6.841, 23.052], [9.116, 8.597, 23.358], [1.588, 6.372, 17.924], [8.989, 9.683, 15.046], [7.019, 5.223, 17.874], [5.272, -0.156, 22.858], [10.493, 1.588, 24.828], [10.524, -0.166, 22.872], [10.381, 6.881, 20.685], [5.812, 8.832, 17.752], [0.471, 0.888, 16.314], [3.808, 8.966, 17.019], [5.933, 7.191, 16.614], [1.649, 8.892, 12.193], [1.242, 5.311, 20.483], [3.433, 7.609, 10.202], [9.591, 7.133, 16.664], [2.265, 6.306, 12.907], [7.461, -0.029, 15.686], [10.133, 7.661, 13.715], [0.883, 7.366, 12.559], [3.074, 9.761, 12.7], [5.37, 2.482, 17.009], [9.662, 2.2, 12.931], [3.428, 9.481, 14.37], [8.218, 0.946, 19.045], [4.297, 1.565, 21.113], [9.518, 1.498, 21.226], [5.59, 10.244, 15.879], [2.142, 4.761, 12.061]]}, "run_times": ["melt and quench of 2 cells with the learned potential PET-MAD, 64 runs (164 atoms): 2,034 to 4,594 s each on 4 vCPUs (AMD EPYC, Intel Xeon).", "r²SCAN relaxation, 128 runs (164 atoms): 271 to 3,019 s each on 16 vCPUs (AMD EPYC, Intel Xeon).", "HSE06 single point, 4 runs (164 atoms): 438 to 837 s each on 16 vCPUs (AMD EPYC, Intel Xeon)."]}